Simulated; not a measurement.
{"formula": "Pd2AgSn8", "space_group": "C2/m", "property": "plasma frequency and Fermi velocity", "method": {"name": "r²SCAN", "program": "The DFT code and BoltzTraP2 26.3.1", "known_error": "In our tests on 28 metals, its plasma frequencies missed the measured ones by 13% in the median and were mostly too high, most of all in the magnets Fe and FeSn, at 1.7 and 2.6 times the measured."}, "notes": ["BoltzTraP2 interpolated the bands from 4814 irreducible k-points. The sums over the Fermi surface are at 300 K, without spin–orbit coupling. The plasma frequency is Drude's, unscreened. All electrons are taken to have one mean free path λ, which isn't calculated. Correlations that make electrons heavier are left out.", "The remaining notes are on the crystal's structure and ground state.", "r²SCAN puts grey tin, the reference for Sn, about 0.1 eV per atom too far below white tin, the metal (against the real difference in Mehl et al., arXiv:2010.07168). So a metal's formation energy can be about 0.1 eV too high for each Sn atom, as our fit to measured intermetallics also finds, with a wide scatter. That changes its energy above the hull only where elemental Sn is a competing phase."], "values": {"plasma_frequency_eV": 4.71, "rms_fermi_velocity_1e5_m_per_s": 7.15, "resistivity_times_mean_free_path_1e-16_ohm_m2": 17.2, "lowest_plasma_frequency_eV": 4.31, "highest_plasma_frequency_eV": 5.25, "resistivity_times_mean_free_path_along_best_axis_1e-16_ohm_m2": 14.9, "resistivity_times_mean_free_path_along_worst_axis_1e-16_ohm_m2": 18.7}, "structure": {"cell": {"a": 8.636, "b": 10.988, "c": 5.828, "beta": 104.03}, "sites": [["Pd", "4g", 0, 0.3127, 0], ["Ag", "2c", 0, 0, 0.5], ["Sn", "4h", 0, 0.2623, 0.5], ["Sn", "4i", 0.3271, 0, 0.7406], ["Sn", "8j", 0.2178, 0.1363, 0.1616]], "relaxed_in": "r²SCAN", "starting_structure": "a calculated one from the Alexandria database"}, "ground_state": {"method": "r²SCAN", "program": "dft", "energy_above_hull_meV_per_atom": 136, "magnetic_order": "none"}, "notes_on_the_results": {"notes": ["The plasma frequency is 5.25 eV at 2° from c, 4.51 along b and 4.31 at 2° from the normal to the bc plane, with a root mean square of 4.71. On their own k-mesh, these sums have 0.40 states per eV and atom at the Fermi level.", "The resistivity times λ is 14.9 × 10⁻¹⁶ Ω m² at 4° from c, 18.5 along b and 18.7 at 4° from the normal to the bc plane, with a harmonic mean of 17.2."]}, "run_times": {"this_property": ["r²SCAN single point with band energies, 13 runs (11 atoms, 200 k-points): from 15 s (bands at 246 k-points) to 55 s (bands at 1,204 k-points) on 16 vCPUs (AMD EPYC), summing to 6.9 min.", "BoltzTraP2, band interpolation and Boltzmann transport, 4 runs (11 atoms): from 6 s (6 bands, 88 irreducible k-points) to 14 s (7 bands, 1,845 irreducible k-points) on 4 vCPUs (AMD EPYC), summing to 32 s.", "BoltzTraP2, band interpolation and Boltzmann transport (11 atoms, 7 bands, 4,814 irreducible k-points): 56 s on 32 vCPUs (Intel Xeon).", "Together these used 2.4 vCPU-hours."]}}